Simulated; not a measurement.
{"formula": "PtSn", "space_group": "P6_3/mmc", "property": "surface energy and work function", "of": {"face": "(0 0 0 1)", "termination": "half a plane of Sn, with Pt at 1.37 Å beneath it as cut"}, "method": {"name": "r²SCAN on a slab", "program": "dft", "known_error": "In our r²SCAN tests, work functions were 0.2 eV too low on average and up to 0.7 (37 faces of 16 crystals), and five elements' mean surface energies within 21% of measurement; compounds' are untested."}, "notes": ["The surface stress is rough: in our test on one face of a metal, it went from 0.8 to 1.9 N/m with the mesh and the thickness.", "The cut leaves half of one plane on each side, and a face that ends in a whole plane can have very different values.", "The cut breaks 20.2 Pt–Sn (2.75 Å) and 6.7 Pt–Pt (2.74 Å) bonds per nm², for the two new faces together.", "The slab is bare and stoichiometric. A learned potential (PET-OMat) chose its cut and starting positions, from which r²SCAN relaxed it. A reconstruction may have been missed, and no other thickness was tried.", "The values leave out spin–orbit coupling."], "structure": {"cell": {"a": 4.138, "c": 5.475}, "sites": [["Pt", "2a", 0, 0, 0], ["Sn", "2c", "1/3", "2/3", 0.25]], "relaxed_in": "r²SCAN", "starting_structure": "a measured one from the Crystallography Open Database", "slab": {"atoms": 24, "thickness_A": 16.4, "surface_cell": {"a": 4.14, "b": 7.17, "gamma": 90.0}}}, "values": {"surface_energy_J_per_m2": 1.65, "work_function_eV": 4.43, "tensile_surface_stress_averaged_over_directions_N_per_m": 1.2, "outer_atoms_move_out_from_slab_middle_A": {"Sn": -0.15}}, "ground_state": {"method": "r²SCAN", "program": "dft", "energy_above_hull_meV_per_atom": 0, "magnetic_order": "none"}, "notes_on_the_results": {"notes": ["Another cut of this face gives 1.74 J/m², as the mean of its two sides.", "Another cut of this face gives 1.73 J/m²."]}, "run_times": {"this_property": ["The learned potential PET-OMat, first guess at the structure, which DFT may not use (4 atoms): 8 s on 4 vCPUs (AMD EPYC).", "The learned potential PET-OMat, screening and relaxations of candidate slabs, 3 runs (at most 112 atoms): from 23 s (1 face) to 2.1 min (13 faces) on 16 vCPUs (AMD EPYC), summing to 3.1 min.", "r²SCAN relaxation in a fixed cell, 6 runs (cell with vacuum): from 40 s (16 atoms, 63 k-points, 5 steps) to 5.9 min (40 atoms, 30 k-points, 5 steps) on 16 vCPUs, summing to 18 min.", "r²SCAN single point, 7 runs: from 16 s (8 atoms, 1,344 k-points) to 2.1 min (40 atoms, 56 k-points, cell with vacuum) on 16 vCPUs, summing to 7.3 min.", "r²SCAN single point, 4 runs: from 8 s (4 atoms, 2,352 k-points) to 63 s (4 atoms, 2,464 k-points) on 4 vCPUs (AMD EPYC), summing to 2.4 min.", "Together these used 7.9 vCPU-hours.", "These runs were for 6 cuts of its faces together."]}}